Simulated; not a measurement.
{"formula": "CaYAu3", "space_group": "Cmcm", "property": "optical response and colour of a metal", "method": {"name": "r²SCAN", "program": "dft", "known_error": "In our tests on 21 metals, its reflectance near 633 nm missed the measured one by 4 percentage points in the median, but by 19 to 28 in copper, TiN and AuAl₂, and in an earlier test by 38 in VN."}, "notes": ["The spectrum is that of independent particles, without local fields or spin–orbit coupling. The free electrons' damping isn't calculated, but taken as 0.1 eV. The transitions between bands are smeared by 0.1 eV, and their lifetimes, which would smooth peaks and dips, are left out.", "A reflectance is a flat surface's at normal incidence, and the colour is that of its mirror reflection in daylight. They and ε are means over polarisations. The film is free-standing and has that mean ε, and the sunlight is AM1.5G. The sphere is far smaller than the wavelength, and a value for a range is a mean over photon energy. The dip is the lowest clear local minimum from 390 to 750 nm, and its place is only rough.", "r²SCAN puts the filled d bands of Au too high, so any transitions from them begin too low, in a true metal by some tenths of an eV.", "The lowest plasmon is taken as the first energy at which ε₁ rises through zero with an ε₂ under 2, or under 5 if that zero is sharp. The strongest peak of energy loss can lie far higher. Over 8 eV ε₁ often grazes zero, so the plasmon can be many eV wide, and another zero could have counted. Its energy hasn't been tested against measurement."], "structure": {"cell": {"a": 3.651, "b": 28.898, "c": 4.39}, "sites": [["Ca", "4c", 0, 0.2078, 0.25], ["Y", "4c", 0, 0.9285, 0.25], ["Au", "4c", 0, 0.3194, 0.25], ["Au", "4c", 0, 0.5268, 0.25], ["Au", "4c", 0, 0.6202, 0.25]], "relaxed_in": "r²SCAN", "starting_structure": "a guess, made by putting other elements into a known structure and scaling its cell"}, "values": {"unscreened_plasma_energy_of_free_electrons_eV": 4.18, "least_unscreened_plasma_energy_over_polarisations_eV": 3.74, "polarisation_of_plasmon_and_onset": "along c", "lowest_plasmon_eV": 11.37, "interband_onset_eV": null, "reflectance_percent": {"450 nm": 43, "550 nm": 51, "633 nm": 58, "650 nm": 59}, "permittivity_at_633_nm": {"ε1": -6.2, "ε2": 9.8}, "dip_in_reflectance": {"wavelength_nm": 400, "reflectance_percent": 32}, "interband_ε2": {"0.5 eV": 74, "0.75 eV": 43, "1 eV": 29, "1.25 eV": 24, "1.5 eV": 17, "2 eV": 9.3, "3 eV": 5.9, "5 eV": 6.1}, "plasmonic_quality_−ε1/ε2_at_633_nm": 0.63, "colour_CIELAB": {"L*": 78, "a*": -1, "b*": 10, "C*": 10}, "sunlight_absorbed_by_an_opaque_piece_percent": 38, "daylight_through_a_10_nm_film_percent": 42, "width_of_hyperbolic_range_eV": 0.0, "absorption_of_a_small_sphere_in_water_um2_per_um3": {"400 to 700 nm": 31, "700 to 1350 nm": 6.1}, "mean_interband_ε2_from_800_to_2500_nm": 34}, "ground_state": {"method": "r²SCAN", "program": "dft", "energy_above_hull_meV_per_atom": 107, "magnetic_order": "none"}, "notes_on_the_results": {"notes": ["The free electrons' plasma energy is 4.18 eV (3.7 along a, 4.2 along b and 4.6 along c). The plasmon is given for light polarised along c, where the crystal conducts best. That polarisation's ε₁ first rises through zero at 3.26 eV, but with an ε₂ of 6.5 that is too damped to count as a plasmon. The lowest zero that is sharp, or has little loss, is the plasmon at 11.37 eV.", "Up to 8 eV, the mean ε₂ of the transitions between bands has a local peak of 7.5 at 4.1 eV. For light polarised along c, the ε₂ of the transitions between bands is already over 1 at 0.3 eV, the lowest energy that is looked at, so no onset is given. A clear window, in which it stays under 1 just above the plasmon, is looked for only where the plasmon lies under 5 eV.", "At 633 nm, by axis, ε is −3.0 + 7.8i along a, −9.7 + 10i along b and −5.9 + 11i along c. Depending on the polarisation, it reflects 48% along a, 67% along b and 58% along c, a contrast of 19 points.", "Between 0.5 and 5 eV, a small sphere of it in water absorbs with its most prominent peak at 2.76 eV, where its cross-section for each volume is 47 μm² per μm³ and ε is −2.1 + 3.8i for the polarisation that absorbs most. By 5 eV that cross-section has risen further, to 72. The sphere's plasmon needs ε₁ near −3.5 and a small ε₂.", "From 4.20 eV to 5.59 eV, ε₁ is negative for one polarisation and positive for another, and that is the widest of several such stretches. But to count as hyperbolic it has to be larger in size than ε₂ in both, and no such range is 0.05 eV wide. Within that stretch it comes nearest at 4.75 eV, where ε is −0.12 + 5.3i along a, 3.1 + 7.3i along b and −2.7 + 6.6i along c."]}, "run_times": {"this_property": ["r²SCAN single point with independent-particle optics (10 atoms, 400 k-points, 166 bands, k·p interpolation between the k-points): 2.9 min on 4 vCPUs (AMD EPYC)."]}}